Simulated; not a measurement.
{"formula": "FrNa5As2", "space_group": "Immm", "property": "refractive index and optical absorption", "method": {"name": "r²SCAN+rVV10 by independent particles, moved to HSE06's gap, without excitons, local fields, phonons or spin–orbit coupling", "program": "dft", "known_error": "In our tests on 54 crystals with direct gaps over 1.2 eV, it missed the refractive index measured below the gap by 3% on average, while Abbe numbers were about a quarter too high, and absorption near the edge was often only half the measured."}, "notes": ["The remaining notes are on the crystal's structure and ground state.", "Nearly all the compounds of Fr from which the hull is built are copies of like elements' compounds, so a missing competing phase is likelier than usual."], "caution": "Some of these results are doubtful; see the notes after them.", "values": {"refractive_index_at_long_wavelengths": 2.84, "electronic_permittivity": 8.08, "refractive_index_at_589_nm": 3.05, "refractive_index_at_589_nm_by_polarisation": {"along a": 3.2, "along b": 2.63, "along c": 3.34}, "birefringence_at_long_wavelengths": 0.075, "birefringence_at_589_nm": 0.708, "abbe_number": null, "onset_of_direct_absorption_at_1_per_μm_eV": 0.45, "onset_above_band_gap_eV": 0.11, "onset_of_direct_absorption_at_10_per_μm_eV": 1.73, "direct_absorption_at_589_nm_per_μm": 19, "efficiency_of_an_ideal_solar_cell_0.5_μm_thick_by_direct_absorption_percent": 6.3}, "structure": {"cell": {"a": 5.026, "b": 8.798, "c": 11.909}, "sites": [["Fr", "2a", 0, 0, 0], ["Na", "2d", 0.5, 0, 0.5], ["Na", "8l", 0, 0.1769, 0.303], ["As", "4j", 0.5, 0, 0.2642]], "relaxed_in": "r²SCAN+rVV10", "starting_structure": "a guess, made by putting other elements into another crystal's structure, with its cell estimated from like compounds, by learned potentials and a fit to DFT's volumes"}, "ground_state": {"method": "r²SCAN+rVV10", "program": "dft", "energy_above_hull_meV_per_atom": 33, "magnetic_order": "none"}, "notes_on_the_results": {"notes": ["Every transition is moved up by 0.18 eV, which makes the least direct gap 0.33 eV, as in HSE06. That is also its band gap.", "The transition across r²SCAN+rVV10's least direct gap, at Γ, is allowed: its Kane energy 2|p|²/m is 1.01 eV, as a mean over polarisations (3.0 along a, 0.00 along b and 0.00 along c). Another strong transition lies only 0.12 eV higher, and isn't counted.", "Some polarisation reaches 1 per μm at 0.35 eV, and at 0.84 eV all of them do, a spread of 0.49 eV. By axis, it is first reached at 0.35 eV along a, 0.47 eV along b and 0.84 eV along c.", "Up to 7 eV, the mean ε₂, smoothed by 0.1 eV, has peaks of 6.3 at 2.3 eV, 8.0 at 3.4 eV and 4.4 at 5.5 eV.", "Light of 589 nm lies above the direct gap, so the index there is the real part of a complex one, which we haven't tested and which can change fast with the wavelength. The mean index doesn't rise from 656 nm to 486, where it is 2.89 and 2.43, so it has no Abbe number.", "Sunlight (AM1.5G) offers 68.2 mA/cm² above the band gap of 0.33 eV, of which a film 500 nm thick on a mirror, with no reflection at its front, absorbs 65.6. With only the radiative loss of a perfect absorber with that gap, a film's efficiency would be 6.3%. That is as uncertain as the absorption near the edge.", "The shift exceeds the gap that it corrects, so the strength of the absorption near the edge is uncertain.", "The onsets share the error of HSE06's gap. In our tests on 27 semiconductors to which it gave under 1 eV, HSE06 missed the measured gap by 0.2 eV on average.", "The remaining notes are on the crystal's structure and ground state.", "In r²SCAN+rVV10, a gap as narrow as this crystal's is often half the real one, or less."]}, "run_times": {"this_property": ["HSE06 single point with band energies, 3 runs (8 atoms, 81 k-points): from 34 s (bands at 5 k-points) to 44 s (bands at 4 k-points) on 16 vCPUs (Intel Xeon), summing to 2.0 min.", "r²SCAN+rVV10 single point with independent-particle optics, 2 runs (8 atoms, 135 k-points): 54 s (1 k-point for the optics, 12 empty bands) and 8.0 min (46 empty bands, k·p interpolation between the k-points) on 4 vCPUs (Intel Xeon).", "Together these used 67 vCPU-minutes."]}}